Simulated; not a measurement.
{"formula": "HgBeSe2", "space_group": "I-42d", "property": "dielectric response", "method": {"name": "r²SCAN perturbation theory, at 0 K", "program": "dft", "known_error": "In our tests against measurements, in r²SCAN, electronic permittivities of main-group and closed-shell compounds were typically 4% too high (65 crystals), and static ones under 20 were 4% off (85, mostly measured at room temperature)."}, "notes": ["In our tests on crystals that have gaps under 1.5 eV and no Pb or Bi, the electronic permittivity was up to 40% off.", "The indices and the reflectance, at normal incidence, hold well below the gap and above the vibrations, and the polarisability is by Clausius and Mossotti's relation. A single permittivity is a mean over directions, and the single index and the reflectance follow from the mean electronic permittivity. The principal indices are listed lowest first, and the birefringence is their spread.", "Tensors have x along a and y in the plane of a and b, and a Born tensor is that of the atom at its site's listed position, with a row for each direction of the field.", "The listed frequencies are harmonic, at Γ and transverse, with each degenerate set given once. Stability away from Γ wasn't calculated.", "The static permittivity is for a cell that keeps its shape, so it leaves out any part from a piezoelectric strain.", "The values leave out spin–orbit coupling.", "The remaining notes are on the crystal's structure and ground state.", "The gap in r²SCAN is typically 20 to 30% too narrow, by our tests."], "caution": "Some of these results are doubtful; see the notes after them.", "values": {"static_permittivity": 15.5, "electronic_permittivity": 7.88, "ionic_permittivity": 7.59, "refractive_index": 2.81, "principal_refractive_indices": [2.691, 2.865, 2.865], "birefringence": 0.174, "reflectance_below_the_gap": 0.225, "electronic_polarisability_Å3_per_formula_unit": 14.9, "static_permittivity_tensor": [[14.3, 0, 0], [0, 14.3, 0], [0, 0, 17.9]], "electronic_permittivity_tensor": [[8.21, 0, 0], [0, 8.21, 0], [0, 0, 7.24]], "born_charges_e": [{"site": "Hg", "mean": 2.68, "tensor": [[2.76, -0.32, 0], [0.32, 2.76, 0], [0, 0, 2.51]]}, {"site": "Be", "mean": 1.77, "tensor": [[1.75, 0.41, 0], [-0.41, 1.75, 0], [0, 0, 1.8]]}, {"site": "Se", "mean": -2.22, "tensor": [[-2.22, 0, 0], [0, -2.28, 0.33], [0, 0.25, -2.16]]}], "infrared_active_frequencies_cm-1": [37, 50, 99, 167, 173, 177, 419, 444, 466], "permittivity_that_each_adds": [0.57, 2.94, 2.39, 0.16, 0.18, 0.19, 0.07, 0.41, 0.68], "other_optical_frequencies_cm-1": [49, 172, 176, 186, 200, 483], "highest_polar_longitudinal_frequency_cm-1": 496}, "structure": {"cell": {"a": 5.743, "c": 10.849}, "sites": [["Hg", "4a", 0, 0, 0], ["Be", "4b", 0, 0, 0.5], ["Se", "8d", 0.3128, 0.25, 0.125]], "relaxed_in": "r²SCAN", "starting_structure": "a calculated one from the Alexandria database"}, "ground_state": {"method": "r²SCAN", "program": "dft", "energy_above_hull_meV_per_atom": 30, "magnetic_order": "none"}, "notes_on_the_results": {"notes": ["The k-mesh may be coarse for the vibrations. It wasn't refined further, since a small error in their forces would change the static permittivity by under 4%.", "The least direct gap is only 1.37 eV in r²SCAN, whose gaps are usually too narrow, so the electronic permittivity and the figures that follow from it may be too large. In our tests r²SCAN's ε∞ was 7% above measurement in GaAs, but 29% in Cu₂O, whose band edge has d states.", "Of the 7.59 that the ions add to the mean permittivity, 2.94 comes from the vibration at 50 cm⁻¹ (kinetic energy 53% Se and 41% Hg), 2.39 from that at 99 cm⁻¹ (57% Se and 38% Hg) and 0.68 from that at 466 cm⁻¹ (96% Be). The lowest vibration that adds 0.1 or more is at 37 cm⁻¹ (82% Hg and 18% Se), and adds 0.57. The polar vibrations' mean frequency, weighted by what each adds and taken over inverse squares, is 64 cm⁻¹.", "The lowest optical vibration's kinetic energy is 82% Hg and 18% Se, and the highest one's 98% Be."]}, "run_times": {"this_property": ["r²SCAN DFPT Γ-point phonons, permittivity and Born charges with their ground state (8 atoms, 147 k-points, further k-points of its own for the field's response): 46 s on 16 vCPUs (AMD EPYC)."]}}